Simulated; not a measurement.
{"formula": "La2Rh3PdGa4", "space_group": "P-4m2", "property": "plasma frequency and Fermi velocity", "method": {"name": "r²SCAN", "program": "The DFT code and BoltzTraP2 26.3.1", "known_error": "In our tests on 28 metals, its plasma frequencies missed the measured ones by 13% in the median and were mostly too high, most of all in the magnets Fe and FeSn, at 1.7 and 2.6 times the measured."}, "notes": ["BoltzTraP2 interpolated the bands from 126 irreducible k-points. The sums over the Fermi surface are at 300 K, without spin–orbit coupling. The plasma frequency is Drude's, unscreened. All electrons are taken to have one mean free path λ, which isn't calculated. Correlations that make electrons heavier are left out."], "values": {"plasma_frequency_eV": 3.88, "rms_fermi_velocity_1e5_m_per_s": 4.53, "resistivity_times_mean_free_path_1e-16_ohm_m2": 15.6, "lowest_plasma_frequency_eV": 2.88, "highest_plasma_frequency_eV": 4.29, "resistivity_times_mean_free_path_along_best_axis_1e-16_ohm_m2": 12.6, "resistivity_times_mean_free_path_along_worst_axis_1e-16_ohm_m2": 30.0}, "structure": {"cell": {"a": 4.293, "c": 10.281}, "sites": [["La", "2g", 0, 0.5, 0.2502], ["Rh", "1a", 0, 0, 0], ["Rh", "2g", 0, 0.5, 0.6291], ["Pd", "1b", 0.5, 0.5, 0], ["Ga", "1c", 0.5, 0.5, 0.5], ["Ga", "1d", 0, 0, 0.5], ["Ga", "2g", 0, 0.5, 0.8732]], "relaxed_in": "r²SCAN", "starting_structure": "a calculated one from the Alexandria database"}, "ground_state": {"method": "r²SCAN", "program": "dft", "energy_above_hull_meV_per_atom": 29, "magnetic_order": "none"}, "notes_on_the_results": {"notes": ["The plasma frequency is 4.29 eV in the ab plane and 2.88 along c, with a root mean square of 3.88. On their own k-mesh, these sums have 0.53 states per eV and atom at the Fermi level.", "The resistivity times λ is 12.6 × 10⁻¹⁶ Ω m² in the ab plane and 30.0 along c, with a harmonic mean of 15.6."]}, "run_times": {"this_property": ["r²SCAN single point with band energies (10 atoms, 256 k-points, bands at 50 k-points): 31 s on 4 vCPUs (AMD EPYC).", "r²SCAN single point with band energies, 2 runs (10 atoms, 256 k-points): 18 s (bands at 126 k-points) and 38 s (bands at 320 k-points) on 16 vCPUs (AMD EPYC).", "BoltzTraP2, band interpolation and Boltzmann transport, 2 runs (10 atoms, 10 bands): 4 s (50 irreducible k-points) and 5 s (126 irreducible k-points) on 4 vCPUs (AMD EPYC).", "Together these used 18 vCPU-minutes."]}}